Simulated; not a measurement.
{"formula": "CaCuNiF6", "space_group": "P4_2nm", "property": "Bader charges", "method": {"name": "r²SCAN+U (U = 3 eV on Cu and 2.4 eV on Ni), with Bader's analysis of the density", "program": "our DFT code", "known_error": "In our tests on over 100 crystals, our DFT code's and VASP's mean charges of an element differed by 0.01 e in the median, and by about 0.3 e at most, in perchlorates, where our DFT code's match a calculation with all the electrons."}, "notes": ["A Bader charge is not an oxidation state: in a salt it's usually smaller, and in an alloy it also counts how the atoms share the space.", "Our own script averages the atoms' charges, and gives any maximum of the density on a bond between two like atoms of a non-metal or metalloid to those atoms.", "The remaining notes are on the crystal's structure and ground state.", "In our tests on five chlorides and bromides, the gap in r²SCAN with a U was up to 1.5 eV too narrow. We have tested no fluoride, whose gap may be several eV too narrow.", "r²SCAN+U can choose the wrong magnetic order, or give one to a crystal that really has none.", "Where Cu is beyond divalent, the gap and the moments can be false: r²SCAN with a U gave both to LaCuO₃, whose films are paramagnetic metals (Wang et al., arXiv:2504.07369, 2025)."], "structure": {"cell": {"a": 4.807, "c": 9.785}, "sites": [["Ca", "2a", 0, 0, 0], ["Cu", "2a", 0, 0, 0.3307], ["Ni", "2a", 0, 0, 0.6674], ["F", "4c", 0.1801, 0.1801, 0.5053], ["F", "4c", 0.2153, 0.2153, 0.8207], ["F", "4c", 0.2099, 0.2099, 0.1772]], "relaxed_in": "r²SCAN+U (U = 3 eV on Cu and 2.4 eV on Ni)", "starting_structure": "a calculated one from the Alexandria database"}, "values": {"mean_charges_e": {"Ca": 1.69, "Cu": 1.47, "Ni": 1.51, "F": -0.78}, "mean_basin_volumes_Å3": {"Ca": 11.5, "Cu": 9.0, "Ni": 9.0, "F": 13.9}}, "ground_state": {"method": "r²SCAN+U", "program": "our DFT code", "energy_above_hull_meV_per_atom": 71, "magnetic_order": "antiferromagnetic"}, "run_times": {"this_property": ["Our DFT code, r²SCAN+U single point with Bader charges (18 atoms, 192 k-points, spin-polarised): 45 s on 16 vCPUs (AMD EPYC)."]}}